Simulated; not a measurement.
{"formula": "CuFeAu2O6", "space_group": "C2/c", "property": "relaxed structure and formation energy", "method": {"name": "r²SCAN+U (U = 3 eV on Cu and 2.5 eV on Fe)", "program": "our DFT code", "known_error": "On oxides, oxysalts and halides of mono- and divalent Cu in our tests, each left out of the fit of its elements' energies, it missed measured formation enthalpies by 0.02 eV per atom on average. Its competing phases and elements may have used any of our builds. Put on one zero, their energies agreed within 0.13 meV per atom in nine of ten, but about one magnetic run in fifty ended in another state."}, "notes": ["A learned potential took the relaxation's first steps, and DFT finished it. No distortion of lower symmetry was looked for, except any that an order of spins or orbitals brings, so the crystal may be unstable against one.", "The values with spin–orbit coupling rest on a further run, with no atom moved and the spins started along c. All the others leave it out. In our tests on six compounds, our DFT code and VASP differed by 0.01 eV per atom on average in the coupling's effect on the formation energy.", "The hull is built from a list of measured and predicted phases of these elements, in the same method. Most of those were relaxed by a learned potential and then loosely by DFT, which in a few left the potential's cell as it was.", "The energies of the metals with a U, and of O₂, F₂ and Cl₂, each have a shift that is fitted to measured formation enthalpies.", "A label such as O1 counts that element's sites, in the structure's order.", "The formation energy is relative to Cu's fitted energy, Fe's fitted energy, fcc Au and O₂'s fitted energy.", "Our list of phases has no other structure of this formula, so none was compared.", "In our tests on ten oxides and oxychlorides of divalent Cu, the gap in r²SCAN with a U missed measured ones by 0.4 eV on average, and was from 1.0 too narrow to 0.4 too wide.", "r²SCAN+U can choose the wrong magnetic order, or give one to a crystal that really has none.", "Where Cu is beyond divalent, the gap and the moments can be false: r²SCAN with a U gave both to LaCuO₃, whose films are paramagnetic metals (Wang et al., arXiv:2504.07369, 2025)."], "caution": "Some of these results are doubtful; see the notes after them.", "structure": {"cell": {"a": 9.848, "b": 9.451, "c": 4.987, "beta": 90.28}, "sites": [["Cu", "4e", 0, 0.0908, 0.25], ["Fe", "4e", 0, 0.5957, 0.25], ["Au", "8f", 0.2489, 0.1517, 0.7662], ["O", "8f", 0.1106, 0.052, 0.5588], ["O", "8f", 0.1079, 0.2494, 1.0002], ["O", "8f", 0.1096, 0.4436, 0.4427]], "relaxed_in": "r²SCAN+U (U = 3 eV on Cu and 2.5 eV on Fe)", "before_relaxation": {"source": "a calculated one from the Alexandria database", "space_group": "C2/c", "cell": {"a": 10.015, "b": 9.703, "c": 5.015, "beta": 91.41}, "sites": [["Cu", "4e", 0, 0.0934, 0.25], ["Fe", "4e", 0, 0.5938, 0.25], ["Au", "8f", 0.2487, 0.1519, 0.7605], ["O", "8f", 0.1102, 0.0529, 0.5462], ["O", "8f", 0.1097, 0.2528, 0.9881], ["O", "8f", 0.1095, 0.4434, 0.4441]]}}, "values": {"formation_energy_eV_per_atom": -0.584, "energy_above_hull_meV_per_atom": 129, "band_gap_eV": 0.14, "gap_is_direct": false, "least_direct_gap_eV": 0.27, "density_g_per_cm3": 8.72, "volume_Å3_per_atom": 11.6, "magnetic_order": "antiferromagnetic", "kind_of_order_is_decided_in_this_method": true, "net_moment_μB_per_formula_unit": 0.0, "formation_energy_with_spin_orbit_eV_per_atom": -0.605, "band_gap_with_spin_orbit_eV": 0.11, "dimensions_of_bonding": 3, "is_polar": false, "nearest_neighbours_Å": {"Cu–O": 1.92, "Fe–O": 1.92, "Au–O": 1.95}, "neighbours": {"Cu": "6 O (2 at 1.92, 2 at 1.98 and 2 at 2.22 Å) [CuO₆ octahedron, uneven bonds, angles 78 to 108°]", "Fe": "6 O (2 at 1.92, 2 at 2.04 and 2 at 2.19 Å) [FeO₆ octahedron, uneven bonds, angles 78 to 108°]", "Au": "6 O (4 at 1.95 to 2.05 and 2 at 2.78 to 2.81 Å) [AuO₄ square, angles 86 to 93°]", "O1": "2 Cu at 1.92 and 1.98 Å and 2 Au at 1.95 and 2.78 Å", "O2": "2 Au at 2.04 and 2.05 Å, 1 Fe at 2.19 Å and 1 Cu at 2.22 Å", "O3": "2 Fe at 1.92 and 2.04 Å and 2 Au at 1.96 and 2.81 Å"}, "shortest_distances_of_other_pairs_Å": {"Au–Au": 2.98, "Cu–Cu": 3.03, "Fe–Fe": 3.08, "Cu–Au": 3.36, "Fe–Au": 3.4, "Cu–Fe": 3.87}, "lowest_mixture_of_other_formulas": [{"formula": "FeAu3O6", "space_group": "C2/m", "share_of_atoms": 0.667, "formation_energy_eV_per_atom": -0.613, "structure_is_by_analogy": true}, {"formula": "CuO", "space_group": "C2/c", "share_of_atoms": 0.2, "formation_energy_eV_per_atom": -0.813, "structure_is_from": "the Materials Project"}, {"formula": "Fe2O3", "space_group": "R-3c", "share_of_atoms": 0.083, "formation_energy_eV_per_atom": -1.703, "structure_is_from": "the Materials Project"}, {"formula": "O2", "share_of_atoms": 0.05}], "energy_above_that_mixture_meV_per_atom": 129}, "notes_on_the_results": {"notes": ["Through its 6 O, Cu shares edges with 2 Cu and 4 Au, and corners with 2 Fe and 4 Au. Through its 6 O, Fe shares edges with 2 Fe and 4 Au, and corners with 2 Cu and 4 Au. Through its 6 O, Au shares edges with 2 Cu, 2 Fe and 3 Au, and corners with 2 Cu and 2 Fe.", "Against the structure on which the magnetic orders were first compared, the lowest one's relaxation shifts atoms by up to 0.08 Å.", "Occupations of the d shells' natural orbitals, out of 1 for each spin, with U = 3 eV on Cu and 2.5 eV on Fe: Cu, majority 1.00, 0.99 × 3, 0.97 and minority 1.00, 0.99 × 2, 0.64, 0.56; Fe, majority 1.00, 0.99 × 3, 0.98 and minority 0.29, 0.24, 0.12, 0.09, 0.08.", "The electrons with a U may settle in several states, and this is the lowest that a search found in this cell.", "The band gap is indirect, from a point near k = (0.03, 0, 0.33) to a point near k = (0.99, 0, −0.26). The least direct gap lies at a point near k = (0, 0, 0.33). Here k is in the reciprocal axes of the conventional cell.", "Spin–orbit coupling changes the gap by at most a third, and on average narrows the direct gaps by under a third of the least one, so the bands are taken not to be inverted by it."]}, "run_times": {"relaxation_and_ground_state": ["The learned potential PET-OMat, first guess at the structure, which DFT may not use (20 atoms): 19 s on 4 vCPUs (Intel Xeon).", "Our DFT code, r²SCAN+U single point, 9 runs (20 atoms, spin-polarised): from 15 s to 31 s (both of those: 24 k-points, light settings) on 4 vCPUs (AMD EPYC), summing to 3.4 min.", "Our DFT code, r²SCAN+U single point, 16 runs: from 7 s (20 atoms, 128 k-points, light settings) to 1.9 min (40 atoms, 64 k-points, spin-polarised, light settings) on 16 vCPUs, summing to 9.1 min.", "Our DFT code, r²SCAN+U search for the lowest filling of the orbitals, 2 runs (20 atoms, 12 k-points, spin-polarised, light settings): 22 s to 5.0 min each on 4 vCPUs (AMD EPYC).", "Our DFT code, r²SCAN+U relaxation, 3 runs (20 atoms, 160 k-points, spin-polarised): from 33 s (6 steps) to 73 s (8 steps) on 16 vCPUs (AMD EPYC), summing to 2.5 min.", "Our DFT code, r²SCAN+U single point with band energies, 4 runs (20 atoms, spin-polarised): from 15 s (48 k-points, bands at 14 k-points) to 75 s (160 k-points, bands at 152 k-points) on 16 vCPUs (AMD EPYC), summing to 2.6 min.", "Our DFT code, r²SCAN+U+SOC single point with band energies, 2 runs (20 atoms, 48 k-points): 46 s (bands at 14 k-points) and 46 s (with a search for the band edges over many further k-points) on 16 vCPUs (AMD EPYC).", "Together these used 4.8 vCPU-hours."]}}